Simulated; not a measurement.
{"material": "amorphous SiO₂/largely crystalline HfO₂ with an oxide layer of Na", "family": "dipole layers between amorphous silica and largely crystalline hafnia", "design": {"dopant": "Na", "codopant": null, "share": 50}, "added_cations_1e14_per_cm2": {"Na": 7.26}, "method": "Learned potentials made this structure. NEP89 quenched the two films, and PET-MAD relaxed them, and then, with every mass set to 25 u, melted the middle of the stack at 5000 K, held it at 3200 K for 4.5 ps, cooled it to 1400 K in 9 ps and then to 100 K, and relaxed it. r²SCAN at 500 eV (PAW, Γ point, dipole correction) then relaxed it for up to 12 steps, towards 0.12 eV/Å. Atoms tagged 0 stayed where the potentials put them, and those tagged 2 moved as one body. The undoped stacks' and crystalline oxides' values were calculated beforehand in the DFT code, with the same PAW files. A threshold shift is the vacuum step of a blank, which is the same stack with a layer of HfO₂, less this stack's.", "check_against_measurements": "This method missed its check: for six elements, differences between mean shifts were 0.32 V off, where 0.25 was allowed and predicting no change gives 0.44. That supports a large change's direction, and not its size. The other quantities are unchecked. No measured shift was compared for Na.", "limits": "There is no silicon channel, gate metal or fixed charge, and the layer was put at the interface by hand. The potentials have no explicit long-range electrostatics. PET-MAD's energies favour large dipoles more than r²SCAN's do, so it probably exaggerates differences between layers. The slab's free faces can set its gap. The melt's height is fixed by an assumed volume for each oxide, which the added thickness mostly repeats.", "note": "This is one small glass. Its step scatters from glass to glass by 0.6 to 1.2 V, depending on the layer, so only the mean of many is a prediction. A state's shares are as the DFT code divides it among the atoms, and another division would give other shares.", "zero_of_the_shifts": "The blank only adds HfO₂ to HfO₂, which should shift nothing, yet its vacuum step lies 0.26 ± 0.05 V from that of the stack with no layer, for an unknown cause. So the zero of these shifts is unsure by about that much, and those from the blank were mostly more negative than the measured ones.", "threshold_shift_of_all_cells_V": {"mean": -1.595, "standard_error": 0.097, "cells": 127, "mean_from_the_stack_with_no_layer": -1.33}, "r2SCAN": {"vacuum_step_hafnia_less_silica_eV": -0.874, "slab_gap_eV": 3.614, "highest_filled_state_shares": {"O": 0.94, "Si": 0.05, "Hf": 0.0, "Na": 0.02}, "lowest_empty_state_shares": {"O": 0.39, "Si": 0.0, "Hf": 0.61, "Na": 0.0}, "threshold_shift_V": -0.416, "largest_force_left_eV_per_angstrom": 2.0, "dopants": {"Na": {"effective_coordination_number": 4.36, "oxygen_bond_angstrom": 2.362, "share_of_its_oxygens_on_Si": 0.52, "share_of_its_oxygens_on_Hf": 0.55}}, "Si_O_Si_bridges": 43, "oxygens_on_one_Si": 10, "O_O_bonds": 0}, "structure_from_the_learned_potentials": {"cell_angstrom": [10.5, 10.5, 28.0], "elements": "O Si O Si O O O Si Si Si Si O O O O O O O Si O O O O O O O O Si Si O O O Si Si Si Si O O O O O Si O Si Si O O Si O O O Si Si Si O O Si O O O O O O O O O O Si Si O O Si O O O Hf Hf O O O O Hf Hf O O Hf O O O Hf Hf O Hf O O O O O O Hf Hf Hf O Hf Hf O O O O O O O O O Hf Hf Hf O O O O Hf Hf O O O Hf O O Hf O Hf Hf O Hf O O O O Hf O O O O O Na Na Na Na O O Na O Na Na Na", "tags": "000111001000100001110011001000101100001100001110000111111100111110111110122111221122221221111121112222111211111111122221222222111121212122122222111111111111", "positions_angstrom": [[5.39, 8.342, 5.728], [2.246, 3.444, 5.812], [2.34, 6.485, 7.796], [2.273, 8.742, 11.61], [8.912, 5.358, 10.497], [5.324, 0.153, 11.646], [1.194, 2.421, 5.095], [0.856, 8.887, 6.311], [7.658, 4.317, 9.989], [4.861, 2.137, 6.427], [2.404, 6.354, 6.167], [0.125, 1.775, 7.42], [9.716, 9.069, 10.213], [1.341, 10.381, 5.873], [5.27, 7.155, 8.044], [6.27, 3.005, 6.439], [5.158, 4.375, 8.287], [3.752, 3.456, 10.33], [3.493, 3.442, 12.029], [6.551, 8.474, 12.639], [3.773, 2.955, 5.52], [7.704, 4.504, 8.322], [7.532, 1.507, 12.133], [10.262, 4.023, 15.306], [3.962, 6.274, 5.798], [1.108, 8.76, 7.908], [2.355, 7.988, 10.106], [6.443, 4.4, 7.291], [5.823, 9.786, 6.342], [7.312, 9.922, 5.753], [7.387, 10.416, 10.098], [1.628, 7.661, 5.572], [1.175, 4.409, 15.965], [8.879, 2.326, 11.698], [0.986, 2.712, 8.4], [5.941, 8.342, 8.9], [6.418, 5.698, 6.299], [5.719, 9.681, 7.971], [5.957, 2.133, 9.939], [1.83, 10.306, 11.438], [4.353, 1.982, 7.978], [0.433, 1.247, 5.916], [5.031, 0.62, 5.868], [8.786, 10.09, 6.306], [1.328, 1.349, 11.198], [5.242, 8.317, 10.308], [3.794, 8.627, 12.29], [1.553, 7.498, 8.81], [9.752, 8.802, 6.043], [9.444, 0.815, 5.454], [1.853, 4.984, 5.477], [9.515, 5.141, 12.313], [0.003, 5.183, 10.009], [5.34, 8.994, 11.824], [2.154, 2.437, 12.058], [6.328, 0.758, 19.179], [6.527, 0.978, 10.923], [8.462, 2.908, 10.237], [0.121, 3.906, 9.047], [8.699, 10.322, 7.921], [7.566, 8.142, 8.908], [6.398, 4.787, 10.745], [3.218, 5.055, 12.256], [0.282, 6.532, 9.185], [1.481, 1.762, 9.613], [2.088, 3.343, 7.411], [0.498, 5.067, 11.544], [8.511, 9.51, 9.346], [4.782, 2.988, 9.204], [10.236, 1.462, 11.625], [4.589, 2.908, 13.027], [5.295, 6.881, 6.442], [2.162, 5.129, 14.916], [7.668, 0.542, 22.901], [7.34, 9.292, 21.088], [4.234, 5.713, 18.863], [7.008, 5.529, 17.694], [0.601, 7.521, 19.167], [10.109, 0.547, 22.85], [4.812, 9.299, 20.892], [4.739, 6.508, 14.359], [10.417, 9.482, 18.776], [0.978, 4.042, 21.377], [2.417, 4.041, 22.903], [4.859, 7.547, 22.85], [8.814, 5.792, 22.477], [1.694, 3.066, 16.72], [7.668, 4.042, 22.905], [2.091, 2.292, 21.089], [8.712, 3.295, 16.312], [10.179, 5.66, 18.764], [2.896, 7.865, 15.335], [8.467, 8.188, 16.352], [5.634, 1.767, 16.793], [2.418, 0.541, 22.903], [6.878, 6.977, 16.107], [0.935, 5.605, 17.132], [1.353, 9.437, 17.46], [7.34, 2.294, 21.09], [3.563, 5.792, 22.478], [3.564, 9.291, 22.477], [6.228, 4.044, 21.378], [7.12, 4.278, 15.994], [1.546, 7.651, 16.724], [6.824, 0.174, 17.139], [2.09, 9.292, 21.088], [5.96, 6.852, 18.974], [4.97, 5.463, 17.022], [8.617, 9.47, 17.974], [0.793, 4.018, 19.329], [3.419, 1.183, 18.613], [0.677, 0.776, 19.264], [9.051, 3.626, 12.674], [5.359, 9.217, 16.934], [1.922, 2.436, 18.581], [0.977, 0.542, 21.377], [8.814, 2.293, 22.478], [10.109, 4.048, 22.847], [10.063, 2.3, 20.893], [8.436, 1.528, 17.006], [7.669, 7.542, 22.902], [0.978, 7.543, 21.375], [8.814, 9.292, 22.477], [2.418, 7.541, 22.901], [10.062, 9.302, 20.891], [10.062, 5.801, 20.892], [4.804, 7.422, 16.234], [9.005, 6.329, 13.131], [10.289, 7.804, 15.782], [2.899, 6.5, 13.65], [2.09, 5.791, 21.088], [5.063, 2.297, 18.633], [6.228, 7.542, 21.377], [3.479, 3.793, 18.832], [6.227, 0.542, 21.376], [6.12, 4.096, 19.146], [7.341, 5.792, 21.091], [10.109, 7.548, 22.848], [3.298, 7.223, 17.91], [3.563, 2.292, 22.479], [4.813, 2.298, 20.894], [4.858, 4.046, 22.85], [4.859, 0.544, 22.849], [4.812, 5.801, 20.893], [1.527, 7.754, 12.621], [4.493, 5.874, 10.362], [9.013, 8.5, 12.363], [5.611, 1.116, 13.877], [8.802, 6.656, 7.779], [8.662, 6.739, 17.991], [7.634, 9.759, 15.523], [8.639, 2.11, 19.203], [8.809, 4.218, 18.079], [3.829, 9.471, 18.725], [4.913, 4.075, 15.097], [6.808, 6.44, 13.577]]}, "structure_after_r2SCAN": {"cell_angstrom": [10.5, 10.5, 28.0], "elements": "O Si O Si O O O Si Si Si Si O O O O O O O Si O O O O O O O O Si Si O O O Si Si Si Si O O O O O Si O Si Si O O Si O O O Si Si Si O O Si O O O O O O O O O O Si Si O O Si O O O Hf Hf O O O O Hf Hf O O Hf O O O Hf Hf O Hf O O O O O O Hf Hf Hf O Hf Hf O O O O O O O O O Hf Hf Hf O O O O Hf Hf O O O Hf O O Hf O Hf Hf O Hf O O O O Hf O O O O O Na Na Na Na O O Na O Na Na Na", "tags": "000111001000100001110011001000101100001100001110000111111100111110111110122111221122221221111121112222111211111111122221222222111121212122122222111111111111", "positions_angstrom": [[5.39, 8.342, 5.728], [2.246, 3.444, 5.812], [2.34, 6.485, 7.796], [2.16, 8.895, 11.433], [8.869, 5.4, 10.419], [5.186, 0.162, 11.482], [1.194, 2.421, 5.095], [0.856, 8.887, 6.311], [7.659, 4.36, 9.997], [4.861, 2.137, 6.427], [2.404, 6.354, 6.167], [0.125, 1.775, 7.42], [9.747, 9.064, 10.159], [1.341, 10.381, 5.873], [5.27, 7.155, 8.044], [6.27, 3.005, 6.439], [5.158, 4.375, 8.287], [3.676, 3.464, 10.245], [3.418, 3.547, 11.922], [6.318, 8.611, 12.806], [3.773, 2.955, 5.52], [7.704, 4.504, 8.322], [7.408, 1.459, 12.099], [9.905, 4.702, 14.534], [3.962, 6.274, 5.798], [1.108, 8.76, 7.908], [2.436, 8.159, 9.974], [6.443, 4.4, 7.291], [5.823, 9.786, 6.342], [7.312, 9.922, 5.753], [7.374, 10.402, 10.071], [1.628, 7.661, 5.572], [0.706, 4.984, 15.505], [8.74, 2.325, 11.708], [0.986, 2.712, 8.4], [5.941, 8.342, 8.9], [6.418, 5.698, 6.299], [5.719, 9.681, 7.971], [5.945, 2.132, 9.893], [1.75, 10.446, 11.398], [4.353, 1.982, 7.978], [0.433, 1.247, 5.916], [5.031, 0.62, 5.868], [8.786, 10.09, 6.306], [1.238, 1.477, 11.204], [5.266, 8.272, 10.32], [3.626, 8.694, 12.183], [1.553, 7.498, 8.81], [9.752, 8.802, 6.043], [9.444, 0.815, 5.454], [1.853, 4.984, 5.477], [9.494, 5.055, 12.724], [-0.057, 5.114, 10.138], [5.219, 9.024, 11.805], [2.053, 2.583, 12.036], [5.808, 1.432, 18.721], [6.455, 0.942, 10.846], [8.419, 2.918, 10.241], [0.121, 3.906, 9.047], [8.699, 10.322, 7.921], [7.562, 8.146, 8.895], [6.337, 4.75, 10.688], [3.12, 5.177, 12.048], [0.418, 6.486, 9.4], [1.444, 1.778, 9.616], [2.088, 3.343, 7.411], [0.332, 4.903, 11.724], [8.507, 9.5, 9.337], [4.773, 3.0, 9.187], [10.157, 1.55, 11.674], [4.536, 3.024, 12.889], [5.295, 6.881, 6.442], [1.928, 5.488, 14.639], [7.103, 1.215, 22.443], [6.775, 9.965, 20.63], [3.75, 6.344, 18.388], [6.593, 6.214, 17.273], [0.115, 8.175, 18.728], [9.544, 1.22, 22.392], [4.246, 9.971, 20.434], [4.482, 6.876, 14.089], [9.924, 10.123, 18.308], [0.412, 4.714, 20.919], [1.852, 4.713, 22.445], [4.293, 8.219, 22.392], [8.248, 6.465, 22.019], [0.82, 3.6, 16.363], [7.103, 4.714, 22.447], [1.525, 2.964, 20.631], [8.374, 3.998, 15.816], [9.718, 6.356, 18.32], [2.476, 8.311, 14.825], [7.984, 8.918, 15.834], [5.093, 2.445, 16.361], [1.853, 1.214, 22.445], [6.447, 7.659, 15.716], [0.37, 6.249, 16.562], [0.847, 10.017, 16.967], [6.775, 2.966, 20.632], [2.997, 6.464, 22.02], [2.998, 9.963, 22.019], [5.662, 4.716, 20.92], [6.81, 4.988, 15.472], [1.049, 8.272, 16.147], [6.282, 0.856, 16.733], [1.525, 9.965, 20.63], [5.489, 7.505, 18.52], [4.594, 6.067, 16.609], [8.14, 10.168, 17.479], [0.301, 4.725, 18.878], [2.876, 1.836, 18.145], [0.16, 1.411, 18.802], [8.726, 3.589, 12.746], [4.858, 9.875, 16.457], [1.362, 3.064, 18.208], [0.412, 1.215, 20.919], [8.249, 2.965, 22.02], [9.544, 4.72, 22.389], [9.498, 2.972, 20.435], [7.854, 2.285, 16.461], [7.103, 8.214, 22.444], [0.413, 8.215, 20.917], [8.248, 9.964, 22.019], [1.852, 8.213, 22.443], [9.497, 9.974, 20.433], [9.496, 6.474, 20.434], [4.372, 8.02, 15.806], [8.804, 6.426, 13.055], [9.796, 8.515, 15.168], [2.773, 6.718, 13.277], [1.525, 6.463, 20.63], [4.512, 2.962, 18.188], [5.662, 8.215, 20.919], [2.94, 4.445, 18.29], [5.662, 1.214, 20.918], [5.605, 4.75, 18.702], [6.775, 6.464, 20.633], [9.544, 8.22, 22.39], [2.814, 7.796, 17.401], [2.998, 2.964, 22.021], [4.247, 2.97, 20.436], [4.293, 4.719, 22.392], [4.294, 1.216, 22.391], [4.246, 6.473, 20.435], [1.27, 7.879, 12.3], [4.515, 5.873, 10.204], [9.613, 8.44, 12.398], [5.691, 1.166, 13.663], [8.852, 6.566, 8.08], [8.251, 7.448, 17.499], [7.123, 10.499, 15.065], [8.042, 2.834, 18.723], [8.37, 4.911, 17.598], [3.259, 10.112, 18.218], [4.653, 4.26, 14.846], [6.62, 6.526, 13.557]]}, "run_times": ["melt and quench of 2 cells with the learned potential PET-MAD, 64 runs (156 atoms): 2,113 to 5,849 s each on 4 vCPUs (AMD EPYC, Intel Xeon).", "r²SCAN relaxation, 127 runs (156 atoms): 108 to 734 s each on 16 vCPUs (AMD EPYC, Intel Xeon).", "HSE06 single point, 4 runs (156 atoms): 373 to 751 s each on 16 vCPUs (AMD EPYC, Intel Xeon)."]}